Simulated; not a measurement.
{"material": "amorphous Si₉₁Al₉ oxide", "family": "silicate glasses and oxynitrides", "design": {"base": "Si", "second": "Al", "second_percent": 9, "third": null, "third_percent": 0, "fourth": null, "fourth_percent": 0, "nitrogen": 0}, "nominal_atomic_percent": {"Al": 3.05, "O": 66.16, "Si": 30.8}, "method": "One cell of this glass, which learned potentials quenched from the melt and DFT then relaxed. One cell's values scatter about the glass's. Springs kept the hot anions from pairing. So fast a quench leaves more disorder than a real glass has, and the composition may really crystallise or unmix. VASP then calculated the cells in r²SCAN+rVV10 at one k-point, without spin. A cell counts as relaxed if no force is over 0.15 eV/Å. A learned potential proposes how the ions follow a strain or a field, and directions in which it slides are pinned. That can leave one cell's modulus a fifth too high. The moduli are Voigt's averages, an upper bound. Neighbours are counted within 1.32 times the cation's usual distance to its three nearest anions, and their means are over the cations. The mean bond length averages each kind of bond's median. The formation energy is from the elements' crystals and molecules, whose runs had their own cutoff and k-meshes, with no correction. The electrons' responses are plain r²SCAN's. The spectrum is of independent electrons on a finer mesh, with the empty bands raised by HSE06's shift. Tauc's line is fitted where α is 30,000 to 200,000 per cm, and no gap is given where it ends well below the cells' lowest transitions. The index is at 633 nm, from ε∞ in a finite field, with that spectrum's dispersion.", "check_against_measurements": {"summary": "Against measurements on dense films and bulk glasses of oxides and oxynitrides, this method's mean error, and its root-mean-square error in a change, were: density 1% low and 5% (45 cases); Young's modulus 18% low and 21% (29 cases); index 1% high and 3% (34 cases); dielectric constant κ 3% low and 37% (76 cases); Tauc gap 13% low and 23% (31 cases, and 1 with no value). Over amorphous materials of all sorts, they were 1% high and 2% for 50 bond lengths, and 1% high and 13% for 53 coordination numbers. No formation energy or thermal conductivity was compared.", "properties": {"density": {"bar": "met", "least_change_taken_as_resolved": "12%"}, "Young's modulus": {"bar": "missed, with an error in a change of 21% (23% among films), against a bar of 11% and 64% for predicting no change", "least_change_taken_as_resolved": "26%"}, "refractive index": {"bar": "missed, with an error in a change of 4.1% among films, against a bar of 3.5% and 19% for predicting no change", "least_change_taken_as_resolved": "7%"}, "dielectric constant κ": {"bar": "missed, with an error in a change of 37% (45% among films), against a bar of 15% and 90% for predicting no change", "least_change_taken_as_resolved": "57%"}, "Tauc gap": {"bar": "missed, with an error in a change of 23%, against a bar of 9% and 39% for predicting no change", "least_change_taken_as_resolved": "26%"}, "mean bond length": {"bar": "missed, with an error in a change of 2.7% among films, against a bar of 2% and 22% for predicting no change", "least_change_taken_as_resolved": "4%"}, "mean coordination number": {"bar": "missed, with an error in a change of 13% (15% among films), against a bar of 10% and 69% for predicting no change", "least_change_taken_as_resolved": "17%"}}}, "atoms_in_the_cell": {"Al": 4, "O": 68, "Si": 31}, "density_g_per_cm3": 2.255, "youngs_modulus_gpa": 71.345, "mean_coordination": 4.0, "mean_bond_length_angstrom": 1.628, "formation_energy_ev_per_atom": -3.001, "static_dielectric_constant": 3.964, "refractive_index": 1.473, "tauc_gap_ev": 7.565, "bulk_modulus_gpa": 39.686, "shear_modulus_gpa": 29.718, "electronic_dielectric_constant": 2.147, "hse06_gap_between_levels_at_gamma_ev": 6.819, "failures": [], "structure_from_the_learned_potential": {"cubic_cell_side_angstrom": 11.499, "positions_angstrom": {"Al": [[10.713, 0.341, 8.712], [1.278, 6.437, 6.057], [9.999, 4.878, 0.668], [10.971, 5.85, 7.967]], "O": [[0.136, 6.726, 9.272], [10.876, 4.697, 2.106], [2.275, 0.12, 6.433], [0.727, 8.104, 0.01], [10.023, 8.566, 10.134], [8.328, 4.497, 0.756], [7.681, 9.576, 10.893], [4.61, 1.718, 3.684], [10.226, 6.402, 11.488], [4.449, 0.413, 8.073], [6.726, 1.287, 5.2], [9.192, 8.173, 4.66], [0.726, 4.973, 6.992], [10.783, 3.689, 10.816], [10.629, 2.889, 4.008], [6.048, 7.584, 10.16], [5.257, 10.119, 10.031], [11.17, 0.285, 7.072], [1.307, 4.581, 3.889], [9.916, 4.579, 8.385], [4.924, 8.606, 4.095], [5.632, 0.557, 1.539], [9.223, 10.758, 9.103], [8.007, 11.339, 6.914], [5.875, 3.744, 4.832], [3.394, 9.799, 8.07], [1.327, 10.597, 0.609], [9.184, 9.948, 2.57], [5.175, 5.59, 6.538], [6.998, 2.415, 2.845], [8.17, 3.463, 9.894], [3.144, 4.133, 7.429], [0.81, 8.945, 2.577], [6.575, 2.607, 0.242], [10.166, 1.933, 9.048], [2.47, 9.413, 4.602], [1.209, 3.385, 9.072], [3.173, 1.423, 1.436], [4.518, 10.619, 5.643], [1.203, 2.432, 6.609], [0.39, 10.929, 9.594], [5.136, 7.189, 1.923], [2.629, 6.325, 2.203], [2.951, 11.391, 10.263], [2.754, 6.683, 6.912], [3.882, 10.817, 3.001], [9.949, 10.723, 0.218], [4.401, 5.924, 8.926], [10.97, 7.034, 6.542], [3.312, 3.861, 2.311], [3.743, 5.327, 4.423], [0.883, 1.469, 10.98], [9.279, 0.784, 4.769], [10.517, 0.671, 2.456], [8.184, 0.682, 1.286], [1.248, 7.118, 4.491], [3.017, 8.606, 1.098], [9.49, 9.122, 7.053], [6.182, 6.277, 4.186], [7.57, 10.302, 4.584], [7.181, 9.241, 8.388], [11.458, 9.244, 5.156], [0.994, 2.6, 2.26], [3.946, 6.42, 11.344], [6.148, 5.01, 10.723], [0.464, 0.761, 4.664], [1.984, 3.617, 0.091], [7.262, 8.278, 2.917]], "Si": [[9.239, 9.865, 10.565], [8.333, 9.173, 3.695], [1.389, 11.435, 10.727], [7.896, 0.203, 5.34], [6.047, 2.313, 4.153], [1.609, 3.67, 7.526], [2.386, 2.834, 1.48], [6.872, 1.592, 1.449], [5.263, 5.219, 4.983], [5.868, 7.583, 3.292], [11.072, 7.406, 10.612], [10.597, 1.263, 3.968], [3.646, 10.996, 6.944], [3.668, 7.132, 1.254], [6.495, 9.093, 9.878], [2.72, 5.071, 3.219], [0.879, 0.876, 6.227], [0.849, 3.029, 10.597], [7.291, 3.955, 11.174], [8.42, 10.068, 7.783], [9.447, 11.264, 1.669], [1.448, 9.058, 1.084], [1.124, 8.675, 4.142], [4.028, 10.794, 9.236], [3.97, 9.873, 4.308], [0.153, 3.734, 3.079], [4.287, 0.753, 2.41], [10.278, 8.386, 5.851], [9.702, 3.396, 9.431], [3.838, 5.633, 7.46], [5.164, 6.218, 10.296]]}}, "structure_relaxed_by_dft": {"cubic_cell_side_angstrom": 11.502, "positions_angstrom": {"Al": [[10.717, 0.339, 8.713], [1.269, 6.445, 6.061], [9.999, 4.877, 0.673], [10.974, 5.857, 7.966]], "O": [[0.147, 6.735, 9.266], [10.885, 4.695, 2.104], [2.284, 0.124, 6.441], [0.722, 8.099, 0.022], [10.031, 8.569, 10.142], [8.329, 4.492, 0.764], [7.693, 9.582, 10.901], [4.602, 1.702, 3.684], [10.23, 6.387, 11.468], [4.456, 0.413, 8.081], [6.732, 1.293, 5.199], [9.199, 8.182, 4.649], [0.726, 4.979, 6.993], [10.783, 3.684, 10.827], [10.641, 2.89, 4.02], [6.049, 7.591, 10.173], [5.26, 10.125, 10.043], [11.18, 0.296, 7.076], [1.313, 4.581, 3.897], [9.934, 4.579, 8.396], [4.928, 8.597, 4.101], [5.632, 0.547, 1.541], [9.233, 10.757, 9.101], [8.014, 11.345, 6.915], [5.851, 3.742, 4.826], [3.401, 9.8, 8.076], [1.32, 10.597, 0.61], [9.198, 9.955, 2.558], [5.172, 5.601, 6.534], [6.983, 2.414, 2.84], [8.172, 3.473, 9.904], [3.147, 4.142, 7.439], [0.81, 8.958, 2.585], [6.57, 2.604, 0.237], [10.157, 1.923, 9.065], [2.474, 9.406, 4.615], [1.201, 3.386, 9.073], [3.17, 1.413, 1.435], [4.526, 10.621, 5.645], [1.214, 2.438, 6.606], [0.388, 10.927, 9.594], [5.127, 7.178, 1.929], [2.616, 6.321, 2.193], [2.947, 11.396, 10.264], [2.747, 6.69, 6.916], [3.881, 10.802, 3.0], [9.959, 10.747, 0.206], [4.412, 5.936, 8.924], [10.972, 7.04, 6.543], [3.319, 3.859, 2.315], [3.747, 5.349, 4.413], [0.877, 1.467, 10.98], [9.292, 0.778, 4.772], [10.526, 0.682, 2.454], [8.191, 0.692, 1.287], [1.24, 7.121, 4.494], [3.015, 8.611, 1.109], [9.483, 9.122, 7.054], [6.196, 6.277, 4.185], [7.577, 10.313, 4.571], [7.179, 9.248, 8.398], [11.46, 9.258, 5.164], [1.0, 2.602, 2.269], [3.938, 6.426, 11.343], [6.145, 5.017, 10.736], [0.476, 0.759, 4.662], [1.985, 3.61, 0.093], [7.263, 8.286, 2.906]], "Si": [[9.251, 9.874, 10.566], [8.34, 9.181, 3.681], [1.386, 11.434, 10.73], [7.901, 0.208, 5.339], [6.036, 2.309, 4.152], [1.609, 3.675, 7.528], [2.391, 2.828, 1.485], [6.869, 1.587, 1.445], [5.265, 5.227, 4.979], [5.875, 7.582, 3.289], [11.081, 7.406, 10.611], [10.608, 1.263, 3.971], [3.656, 10.999, 6.949], [3.662, 7.133, 1.254], [6.5, 9.1, 9.893], [2.72, 5.074, 3.217], [0.89, 0.879, 6.226], [0.845, 3.029, 10.602], [7.286, 3.957, 11.183], [8.419, 10.073, 7.787], [9.459, 11.277, 1.663], [1.445, 9.062, 1.09], [1.122, 8.682, 4.149], [4.032, 10.798, 9.244], [3.974, 9.865, 4.313], [0.155, 3.737, 3.086], [4.282, 0.735, 2.408], [10.278, 8.393, 5.851], [9.704, 3.394, 9.44], [3.84, 5.645, 7.462], [5.162, 6.225, 10.302]]}}, "run_times": ["melt and quench on the learned potential PET-MAD-S 1.6 (with VASP's single points, to correct its pressure), 6 runs (98 to 103 atoms): 4,566 to 10,377 s each on 4 vCPUs (AMD EPYC).", "r²SCAN+rVV10 relaxation in VASP, 6 runs (98 to 103 atoms): 283 to 410 s each on 16 vCPUs (AMD EPYC).", "r²SCAN response to a field in VASP, 4 runs (98 to 103 atoms): 972 to 3,811 s each on 16 vCPUs (AMD EPYC).", "r²SCAN response to a field in VASP (again, by damped steps, as the Born charges had missed their sum rule), 4 runs (98 to 103 atoms): 1,854 to 3,002 s each on 16 vCPUs (AMD EPYC).", "r²SCAN+rVV10 force constants in VASP, 4 runs (98 to 103 atoms): 431 to 641 s each on 16 vCPUs (AMD EPYC, Intel Xeon).", "r²SCAN+rVV10 elastic constants in VASP, 6 runs (98 to 103 atoms): 645 to 1,342 s each on 16 vCPUs (AMD EPYC).", "HSE06 levels in VASP, 4 runs (98 to 103 atoms): 143 to 332 s each on 16 vCPUs (AMD EPYC).", "r²SCAN optical spectrum in VASP, 4 runs (98 to 103 atoms): 437 to 675 s each on 16 vCPUs (AMD EPYC)."]}